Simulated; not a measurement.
{"material": "amorphous Co₆₈Nb₁₈Hf₁₄", "nominal_atomic_percent": {"Co": 68.0, "Hf": 14.0, "Nb": 18.0}, "how_its_cells_were_made": "The learned potential PET-OMat-S 1.0 cooled 4 melts of about 100 atoms (starting temperature 1900 to 2100 K) at 15 to 45 K/ps, with its pressure corrected to DFT's, to 45% of their starting temperature, and then to 300 K in a few ps. VASP, in r²SCAN at one k-point, with collinear spin from a ferromagnetic start, then relaxed each glass's atoms and volume at 0 K. So fast a quench leaves more disorder than a real glass has, and the composition may really crystallise or unmix.", "cell": "Number 1 of 4. One cell's values scatter about the glass's.", "atoms_in_the_cell": {"Co": 68, "Hf": 14, "Nb": 18}, "structure": {"method": "A learned potential's quench, relaxed in r²SCAN by VASP.", "cubic_cell_side_angstrom": 11.041, "positions_angstrom": {"Co": [[3.54, 5.42, 5.75], [4.94, 3.24, 7.11], [9.36, 2.49, 1.5], [6.94, 2.92, 1.05], [1.26, 4.54, 4.79], [5.46, 9.62, 2.86], [7.73, 3.61, 5.94], [8.11, 8.84, 6.29], [0.63, 9.35, 5.51], [0.52, 10.54, 3.57], [4.64, 0.69, 3.53], [1.04, 8.11, 3.51], [3.33, 2.21, 2.13], [4.74, 3.49, 0.79], [7.99, 0.93, 0.18], [7.31, 2.15, 7.5], [0.05, 5.39, 6.61], [9.58, 0.2, 2.6], [8.21, 3.35, 10.17], [7.64, 0.12, 6.43], [3.26, 1.71, 10.77], [10.84, 8.92, 9.91], [4.21, 10.86, 9.7], [8.43, 9.62, 10.08], [5.44, 0.61, 7.42], [3.83, 3.8, 9.6], [8.52, 5.64, 9.35], [5.42, 2.88, 3.06], [2.72, 8.22, 1.84], [2.27, 0.87, 3.59], [6.41, 7.37, 7.31], [2.09, 5.58, 9.91], [2.8, 7.01, 7.96], [8.65, 9.45, 1.35], [10.61, 6.21, 4.43], [4.85, 8.18, 9.25], [3.92, 0.53, 5.76], [7.55, 10.01, 4.17], [1.24, 8.99, 7.83], [0.85, 7.01, 0.38], [1.38, 2.99, 9.66], [3.68, 4.54, 2.89], [5.2, 1.12, 1.08], [2.4, 3.85, 0.64], [5.99, 1.9, 5.22], [6.02, 5.17, 2.08], [6.68, 7.67, 4.72], [6.2, 4.71, 10.42], [10.17, 2.25, 10.36], [0.1, 1.41, 8.45], [10.08, 6.82, 2.03], [10.3, 4.43, 2.82], [8.61, 0.96, 8.91], [6.95, 4.45, 8.12], [5.66, 9.73, 5.63], [8.29, 5.88, 3.73], [9.73, 10.71, 5.22], [9.8, 4.04, 5.22], [10.16, 0.01, 10.65], [1.39, 3.41, 2.7], [10.31, 7.86, 6.48], [9.67, 1.56, 6.61], [9.39, 7.41, 10.94], [4.45, 7.61, 5.97], [4.89, 8.01, 0.89], [0.73, 2.88, 6.52], [8.71, 7.91, 8.53], [8.34, 1.51, 4.66]], "Hf": [[5.87, 2.02, 9.67], [9.49, 8.44, 3.96], [0.33, 9.37, 1.31], [9.8, 3.71, 8.09], [0.06, 6.7, 8.7], [10.94, 4.58, 0.16], [8.51, 6.12, 6.4], [4.28, 7.02, 3.42], [0.88, 1.49, 1.11], [6.15, 10.0, 0.16], [3.18, 2.86, 5.01], [10.9, 2.02, 4.16], [5.85, 4.99, 5.07], [3.07, 9.6, 4.38]], "Nb": [[7.9, 3.52, 3.33], [6.7, 9.69, 8.28], [1.73, 7.14, 5.75], [4.81, 5.72, 8.26], [7.1, 7.63, 2.22], [3.96, 5.85, 0.4], [2.58, 8.25, 10.21], [3.63, 9.61, 7.54], [1.52, 10.83, 9.61], [7.1, 0.73, 2.61], [2.17, 4.52, 7.63], [9.95, 10.12, 7.83], [3.25, 10.54, 1.29], [1.39, 0.39, 6.38], [8.28, 5.26, 1.01], [3.13, 1.72, 8.12], [6.75, 7.18, 10.35], [1.49, 5.94, 2.55]]}}, "density": {"method": "The volume that VASP's r²SCAN gave after the learned potential's quench.", "known_error": "Against 31 measured amorphous metals it was 3% high on average, and its root-mean-square error in a change was 9%.", "g_per_cm3": 10.1}}